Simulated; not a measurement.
{"formula": "C2H10MoN2O10S2", "space_group": "C2/c", "property": "effective masses", "method": {"name": "r²SCAN+U+rVV10 without spin–orbit coupling or phonons, as the bare bands' conductivity masses, averaged over each edge's carriers at 300 K", "program": "The DFT code and BoltzTraP2 26.3.1"}, "notes": ["A carrier's mass is the harmonic mean over directions.", "The distance to the next band is the least at one k-point, among the states within 0.1 eV of the edge.", "A density-of-states mass gives the effective density of states at 300 K, and can lie under the conductivity mass where a band isn't parabolic.", "Coordinates of k are in the reciprocal axes of the conventional cell.", "The remaining notes are on the crystal's structure and ground state.", "In our tests on oxides, the gap in r²SCAN with a U missed measured ones by 0.5 eV on average, and was about as often too wide as too narrow."], "caution": "Some of these results are doubtful; see the notes after them.", "values": {"electron_mass_mₑ": 12, "electron_masses_by_direction_mₑ": {"at 4° from c": 4.8, "along b": 32, "at 4° from the normal to the bc plane": 50}, "electron_density_of_states_mass_mₑ": 11, "effective_density_of_conduction_states_at_300_K_per_cm3": 9.5e+20, "conduction_bottom_at": "near k = (0.28, 1, −0.01)", "distance_to_the_next_conduction_band_eV": 0.01, "hole_mass_mₑ": 8.8, "hole_masses_by_direction_mₑ": {"at 12° from a": 4.6, "at 12° from the normal to the ab plane": 15, "along b": 18}, "hole_density_of_states_mass_mₑ": 7.4, "effective_density_of_valence_states_at_300_K_per_cm3": 5.1e+20, "valence_top_at": "zone-boundary point k = (0, 1, 0)", "distance_to_the_next_valence_band_eV": 0.0}, "structure": {"cell": {"a": 9.665, "b": 13.469, "c": 8.652, "beta": 120.43}, "sites": [["N", "8f", 0.0517, 0.1827, 0.0673], ["H", "8f", 0.0157, 0.1913, 0.5696], ["H", "8f", 0.0977, 0.1115, 0.0942], ["H", "8f", 0.1129, 0.2672, 0.3992], ["H", "8f", 0.1371, 0.1352, 0.3988], ["H", "8f", 0.1453, 0.2333, 0.1148], ["Mo", "4e", 0, 0.5553, 0.25], ["C", "8f", 0.0511, 0.1964, 0.3518], ["S", "8f", 0.2503, 0.4261, 0.1776], ["O", "8f", 0.0864, 0.3679, 0.6677], ["O", "8f", 0.1073, 0.4244, 0.2009], ["O", "8f", 0.122, 0.0124, 0.6909], ["O", "8f", 0.1947, 0.4712, 0.9925], ["O", "8f", 0.1986, 0.1763, 0.8219]], "relaxed_in": "r²SCAN+U+rVV10 (U = 2.7 eV on Mo)", "starting_structure": "a measured one from the Crystallography Open Database"}, "ground_state": {"method": "r²SCAN+U+rVV10", "program": "dft", "energy_above_hull_meV_per_atom": 103, "magnetic_order": "none"}, "notes_on_the_results": {"notes": ["The conduction band comes within 0.02 eV of its bottom at the zone-boundary point k = (0, 1, 0) too."], "on_the_method": {"known_error": "We have no test on bands as narrow as its electrons' and holes', whose masses depend strongly on the functional and the U, and whose real carriers often hop as small polarons."}}, "run_times": {"this_property": ["r²SCAN+U+rVV10 single point with band energies, 6 runs (54 atoms, 84 k-points): from 12 s (bands at 36 k-points) to 86 s (bands at 320 k-points) on 16 vCPUs (AMD EPYC), summing to 3.7 min.", "BoltzTraP2, band interpolation and Boltzmann transport (54 atoms, 14 bands, 322 irreducible k-points): 6 s on 4 vCPUs (AMD EPYC).", "Together these used 60 vCPU-minutes."]}}